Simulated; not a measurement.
{"formula": "TlPdUSe3", "space_group": "Cmcm", "property": "relaxed structure and formation energy", "method": {"name": "r²SCAN+rVV10", "program": "dft", "known_error": "On compounds of Pa to Cm in our tests, with or without rVV10, it missed over 50 measured formation enthalpies by 0.07 to 0.08 eV per atom and 147 volumes by 2.2% on average. Its competing phases and elements may have used any of our builds. Put on one zero, their energies agreed within 0.13 meV per atom in nine of ten, but about one magnetic run in fifty ended in another state."}, "notes": ["A learned potential took the relaxation's first steps, and DFT finished it. No distortion of lower symmetry was looked for, except any that an order of spins or orbitals brings, so the crystal may be unstable against one.", "The values with spin–orbit coupling rest on a further run, with no atom moved and the spins started along c. All the others leave it out. With Pa to Cm we haven't tested the coupling's effect on the formation energy against measurement, and it can differ much between functionals and between programs.", "The hull is built from a list of measured and predicted phases of these elements, in the same method. Most of those were relaxed by a learned potential and then loosely by DFT, which in a few left the potential's cell as it was.", "In our tests the cohesive energies of 22 transition metals missed by 0.4 eV per atom on average, and a compound carries its elements' errors in proportion.", "In our tests the cohesive energies of Th to Cm missed by up to 1 eV per atom.", "Without spin–orbit coupling, which lowers free atoms of Tl, Pb, Bi and Po, the cohesive energy is too high.", "A label such as Se1 counts that element's sites, in the structure's order.", "Our list of phases has no other structure of this formula, so none was compared.", "A partly filled 5f shell has several states in r²SCAN, and a calculation can end in one that is up to 0.1 eV per atom above the lowest, with another gap and another ranking of the magnetic orders.", "The moments on uranium are the spins alone, without the orbital moment, which opposes the spin and is usually as large or larger. The real moments on uranium, and their order, may be quite different, or they may vanish.", "Uranium has no stable isotope, so this crystal is radioactive.", "Its gap is called direct or indirect in the zone of the magnetic cell, which is twice as large as the crystal's primitive cell and folds its bands. r²SCAN puts the filled 5f levels of uranium too high and the empty ones too low, so the real gap may be much wider than r²SCAN's.", "r²SCAN+rVV10 can choose the wrong magnetic order, or give one to a crystal that really has none."], "caution": "Some of these results are doubtful; see the notes after them.", "values": {"formation_energy_eV_per_atom": -0.998, "energy_above_hull_meV_per_atom": 0, "cohesive_energy_eV_per_atom": 4.48, "band_gap_eV": 0.32, "gap_is_direct": false, "least_direct_gap_eV": 0.45, "density_g_per_cm3": 8.66, "volume_Å3_per_atom": 25.12, "magnetic_order": "antiferromagnetic", "kind_of_order_is_decided_in_this_method": true, "net_moment_μB_per_formula_unit": 0.0, "formation_energy_with_spin_orbit_eV_per_atom": -0.982, "band_gap_with_spin_orbit_eV": 0.28, "dimensions_of_bonding": 3, "is_polar": false, "nearest_neighbours_Å": {"Pd–Se": 2.52, "U–Se": 2.78, "Tl–Pd": 3.3}, "neighbours": {"Tl": "2 Pd at 3.30 Å and 8 Se (6 at 3.41 and 2 at 3.47 Å)", "Pd": "4 Se (2 at 2.52 and 2 at 2.60 Å) and 2 Tl at 3.30 Å [PdSe₄ tetrahedron, angles 104 to 129°]", "U": "6 Se (2 at 2.78 and 4 at 2.81 Å) [USe₆ octahedron, angles 87 to 93°]", "Se1": "2 Pd at 2.60 Å, 2 U at 2.78 Å and 2 Tl at 3.41 Å", "Se2": "1 Pd at 2.52 Å, 2 U at 2.81 Å and 3 Tl (2 at 3.41 and 1 at 3.47 Å)"}, "shortest_distances_of_other_pairs_Å": {"Pd–U": 3.45}, "lowest_mixture_of_other_formulas": [{"formula": "PdU2Se4", "space_group": "Fdd2", "share_of_atoms": 0.404, "formation_energy_eV_per_atom": -1.331, "structure_is_by_analogy": true}, {"formula": "Tl2USe3", "space_group": "Fddd", "share_of_atoms": 0.308, "formation_energy_eV_per_atom": -1.031, "structure_is_from": "Alexandria"}, {"formula": "TlPd2Se3", "space_group": "P-3m1", "share_of_atoms": 0.154, "formation_energy_eV_per_atom": -0.445, "structure_is_from": "the Materials Project"}, {"formula": "Pd3Tl2Se2", "space_group": "R-3m", "share_of_atoms": 0.135, "formation_energy_eV_per_atom": -0.397, "structure_is_from": "the Materials Project"}], "energy_above_that_mixture_meV_per_atom": -21}, "structure": {"cell": {"a": 4.078, "b": 13.864, "c": 10.663}, "sites": [["Tl", "4c", 0, 0.2451, 0.25], ["Pd", "4c", 0, 0.5584, 0.25], ["U", "4a", 0, 0, 0], ["Se", "4c", 0, 0.9425, 0.25], ["Se", "8f", 0, 0.3638, 0.5364]], "relaxed_in": "r²SCAN+rVV10", "before_relaxation": {"source": "a calculated one from the Open Quantum Materials Database", "space_group": "Cmcm", "cell": {"a": 4.047, "b": 14.65, "c": 10.558}, "sites": [["Tl", "4c", 0, 0.2367, 0.25], ["Pd", "4c", 0, 0.5482, 0.25], ["U", "4a", 0, 0, 0], ["Se", "4c", 0, 0.939, 0.25], ["Se", "8f", 0, 0.3696, 0.5378]]}}, "notes_on_the_results": {"notes": ["Through its 8 Se, Tl shares faces with 2 Tl, edges with 4 Tl, 3 Pd and 6 U, and corners with 4 Pd and 4 U. Through its 4 Se, Pd shares edges with 3 Tl and 4 U, and corners with 4 Tl and 2 Pd (Pd–Se–Pd 104°). Through its 6 Se, U shares edges with 6 Tl, 4 Pd and 2 U, and corners with 4 Tl and 2 U (U–Se–U 147°).", "The formation energy is relative to hcp Tl, fcc Pd (ferromagnetic in r²SCAN+rVV10, unlike the real metal; the moments lower that metal by about 10 meV per Pd atom), α-U and trigonal Se.", "Spin–orbit coupling changes the gap by at most a third, and on average narrows the direct gaps by under a third of the least one, so the bands are taken not to be inverted by it. Its band edges weren't searched for again with spin–orbit coupling, so its gap with that may be too wide."]}, "run_times": {"relaxation_and_ground_state": ["The learned potential PET-OMat, first guess at the structure, which DFT may not use (12 atoms): 10 s on 4 vCPUs (AMD EPYC).", "r²SCAN+rVV10 single point, 2 runs (12 atoms): 10 s (120 k-points, light settings) and 19 s (48 k-points, spin-polarised) on 4 vCPUs (AMD EPYC).", "r²SCAN+rVV10 single point, 18 runs (spin-polarised, light settings): from 14 s (12 atoms, 108 k-points) to 3.1 min (24 atoms, 72 k-points) on 16 vCPUs, summing to 13 min.", "r²SCAN+rVV10 relaxation, 7 runs (spin-polarised): from 2.0 min (12 atoms, 320 k-points, 3 steps) to 64 min (24 atoms, 144 k-points, 9 steps) on 16 vCPUs, summing to 94 min.", "r²SCAN+rVV10 single point, 5 runs (spin-polarised, light settings): from 44 s (12 atoms, 120 k-points) to 2.8 min (24 atoms, 54 k-points) on 16 vCPUs, summing to 6.4 min.", "r²SCAN+rVV10 single point with band energies, 4 runs (24 atoms, spin-polarised): from 27 s (20 k-points, bands at 16 k-points) to 1.9 min (72 k-points, bands at 109 k-points) on 16 vCPUs, summing to 4.9 min.", "r²SCAN+rVV10+SOC single point with band energies (24 atoms, 20 k-points, bands at 16 k-points): 68 s on 16 vCPUs (AMD EPYC).", "Together these used 32 vCPU-hours."]}}